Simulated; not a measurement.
{"formula": "UO2(OH)2", "space_group": "Cmce", "property": "Seebeck coefficient against doping and temperature", "of": {"carriers": "electrons"}, "method": {"name": "Boltzmann equation at a constant relaxation time, on r²SCAN's bands with spin–orbit coupling and without rVV10", "program": "The DFT code and BoltzTraP2 26.3.1", "known_error": "In our only tests with gaps over 1 eV in r²SCAN, on three oxides and TiCoSb, whose gaps reach 2.2 eV, it fell short of all 14 measured coefficients, typically by a third."}, "notes": ["BoltzTraP2 interpolated the bands from 94 k-points that symmetry leaves distinct, and misses further points near the edges by about 1 meV.", "Each mass is that of one parabolic band with as many electrons and the same conductivity or Seebeck coefficient.", "While one sign of carrier conducts, the coefficient depends on how the relaxation time changes with energy, and not on its length. The second set of values has scattering in proportion to the density of states, which in doped crystals missed measurements by more, nearly always falling short, and sometimes had the wrong sign.", "Doping only moves the Fermi level in the static crystal's bands, which is crude at 10²¹ per cm³. Phonon drag and polarons are left out, and whether the crystal can be so doped or so heated isn't calculated.", "The remaining notes are on the crystal's structure and ground state.", "Where empty 5f levels set the gap, that in r²SCAN+rVV10 can be far narrower than a hybrid functional's, and we haven't tested it against measurement.", "With spin–orbit coupling a gap in r²SCAN+rVV10 is usually too narrow, so it needn't be nearer the real one than the gap without."], "caution": "Some of these results are doubtful; see the notes after them.", "values": {"net_doping_per_cm3": [1e+18, 1e+19, 1e+20, 1e+21], "seebeck_coefficient_microvolt_per_K": {"300 K": [-736, -538, -340, -144], "600 K": [-797, -598, -400, -202], "900 K": [-837, -639, -440, -243]}, "seebeck_coefficient_with_scattering_by_density_of_states_microvolt_per_K": {"300 K": [-719, -521, -323, -128], "600 K": [-772, -574, -375, -175], "900 K": [-809, -611, -413, -213]}, "seebeck_coefficient_by_axis_microvolt_per_K": {"a": {"300 K": [-735, -537, -338, -142], "600 K": [-793, -595, -396, -198], "900 K": [-832, -634, -436, -237]}, "b": {"300 K": [-672, -474, -277, -93], "600 K": [-774, -576, -378, -192], "900 K": [-815, -641, -443, -250]}, "c": {"300 K": [-738, -540, -342, -147], "600 K": [-800, -602, -403, -206], "900 K": [-842, -644, -445, -248]}}, "conductivity_over_relaxation_time_1e18_per_ohm_m_s": {"300 K": [0.0049, 0.049, 0.49, 4.6], "600 K": [0.0033, 0.033, 0.33, 3.0], "900 K": [0.002, 0.02, 0.2, 1.9]}, "conductivity_over_relaxation_time_by_axis_1e18_per_ohm_m_s": {"a": {"300 K": [0.0075, 0.075, 0.74, 7.0], "600 K": [0.0049, 0.049, 0.49, 4.4], "900 K": [0.003, 0.03, 0.29, 2.7]}, "b": {"300 K": [2.3e-05, 0.00023, 0.0022, 0.015], "600 K": [1.1e-05, 0.00011, 0.0011, 0.0089], "900 K": [6.4e-06, 6.4e-05, 0.00063, 0.0057]}, "c": {"300 K": [0.0072, 0.072, 0.72, 6.8], "600 K": [0.005, 0.049, 0.49, 4.5], "900 K": [0.0031, 0.031, 0.31, 2.9]}}, "fermi_level_above_the_conduction_band_bottom_eV": {"300 K": [-0.17, -0.11, -0.05, 0.03], "600 K": [-0.39, -0.27, -0.15, -0.02], "900 K": [-0.64, -0.46, -0.28, -0.1]}, "conductivity_mass_in_electron_masses": {"300 K": [5.8, 5.8, 5.8, 6.1], "600 K": [8.5, 8.5, 8.6, 9.4], "900 K": [14, 14, 14, 15]}, "seebeck_mass_in_electron_masses": {"300 K": [6.6, 6.6, 6.5, 5.8], "600 K": [5.2, 5.2, 5.2, 4.9], "900 K": [4.8, 4.8, 4.8, 4.6]}, "highest_power_factor_over_relaxation_time_1e10_W_per_m_K2_s": {"300 K": 9.9, "600 K": 12, "900 K": 11}, "doping_at_that_power_factor_per_cm3": {"300 K": 7e+20, "600 K": 1e+21, "900 K": 1e+21}, "seebeck_coefficient_at_that_power_factor_microvolt_per_K": {"300 K": -176, "600 K": -202, "900 K": -243}, "gap_of_these_bands_eV": 1.93}, "structure": {"cell": {"a": 4.211, "b": 10.221, "c": 6.83}, "sites": [["U", "4a", 0, 0, 0], ["O", "8f", 0, 0.0707, 0.3501], ["O", "8f", 0, 0.1618, 0.9004], ["H", "8f", 0, 0.1665, 0.3548]], "relaxed_in": "r²SCAN+rVV10", "starting_structure": "a calculated one from the Materials Project"}, "ground_state": {"method": "r²SCAN+rVV10", "program": "dft", "energy_above_hull_meV_per_atom": 0, "magnetic_order": "none"}, "notes_on_the_results": {"notes": ["The electrons are so heavy that they may hop rather than move in bands, which the calculation assumes.", "The bands have a gap of 1.93 eV, against a gap of 2.17 eV without spin–orbit coupling. r²SCAN puts empty f bands too low and filled ones too high, so these results would be unreliable if the narrow f bands of U lay near a band edge, which this calculation doesn't tell.", "Within 0.3 eV of their bottom, the conduction bands have minima at the zone-boundary point k = (0, 1, 0) (one valley), at a point near k = (0.24, 0.84, 0) (2 valleys, 0.17 eV higher) and at the zone-boundary point k = (0, 0, 0.5) (one valley, 0.27 eV higher). Here k is in the reciprocal axes of the conventional cell. Valleys with a barrier of under 15 meV between them count as one.", "The electrons are so heavy that their band is probably the f band of U, so these values are unreliable.", "The values without an axis are for grains of all orientations side by side. It can conduct under 5% as well along b as it does at best, so the coefficient there is of little use.", "The highest power factor is sought among the dopings of 10¹⁷ to 10²¹ per cm³ that give the coefficient the carriers' own sign, and leave the Fermi level within 0.5 eV of the gap. At 600 and 900 K it is still rising at one of those limits."]}, "run_times": {"this_property": ["r²SCAN single point, 2 runs (14 atoms): 9 s (72 k-points) and 20 s (300 k-points) on 4 vCPUs (AMD EPYC).", "r²SCAN single point with band energies, 2 runs (14 atoms, 72 k-points): 8 s (bands at 17 k-points) and 14 s (bands at 81 k-points) on 4 vCPUs (AMD EPYC).", "r²SCAN+SOC single point with band energies, 2 runs (14 atoms, 72 k-points): 12 s (bands at 62 k-points) and 21 s (bands at 60 k-points) on 16 vCPUs (Intel Xeon).", "BoltzTraP2, band interpolation and Boltzmann transport (14 atoms, 10 bands, 94 irreducible k-points): 4 s on 4 vCPUs (AMD EPYC).", "BoltzTraP2, band interpolation and search for valleys (14 atoms, 10 bands, 94 irreducible k-points): 2 s on 4 vCPUs (AMD EPYC).", "Together these used 13 vCPU-minutes."]}}